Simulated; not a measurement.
{"formula": "ZnS", "space_group": "P3m1", "property": "orbital make-up of the electronic states", "method": {"name": "r²SCAN, with Löwdin's projections of the states", "program": "our DFT code", "known_error": "In our tests on 61 crystals, our DFT code and VASP agreed within 0.05 eV on a centre and 1 point on a share nine times in ten, but another choice of orbitals often changes a share by 10 to 60% of itself, and typically moves a centre by 0.1 eV, or by 0.3 for an early metal's d and 0.7 for a metal's p."}, "notes": ["Our DFT code projects the states on free atoms' orbitals, made orthogonal by Löwdin's method, and our own script averages over energy, so counts and shares are approximate.", "A shell's centre is the mean energy of the middle 80% of its filled states, over all its element's atoms, and its marks are the means around their 10% and 90% points. Its count includes its share of the bonds, so a formally empty shell has one too.", "In our tests against measurement (in arXiv:1505.05245 and arXiv:2007.11150), r²SCAN put the d states of Zn and Cd 1.6 to 3.2 eV too high.", "Energies are from the valence-band top, and states are counted down to −17 eV. A shell may have gaps between its marks, so its centre is a mean and needn't be a level. Weight in a distant band can pull a mark far out, and the centre too.", "The shares of the highest filled and the lowest empty state are means over any states that are degenerate with them. Those within 0.3 eV can differ, since a flatter band nearby can outweigh that state.", "The remaining notes are on the crystal's structure and ground state.", "The gap in r²SCAN is typically 20 to 30% too narrow, by our tests."], "caution": "Some of these results are doubtful; see the notes after them.", "structure": {"cell": {"a": 3.811, "c": 56.03}, "sites": [["Zn", "1a", 0, 0, 0], ["Zn", "1a", 0, 0, 0.1112], ["Zn", "1a", 0, 0, 0.2778], ["Zn", "1a", 0, 0, 0.4445], ["Zn", "1a", 0, 0, 0.6111], ["Zn", "1a", 0, 0, 0.7777], ["Zn", "1b", "1/3", "2/3", 0.0556], ["Zn", "1b", "1/3", "2/3", 0.2223], ["Zn", "1b", "1/3", "2/3", 0.3889], ["Zn", "1b", "1/3", "2/3", 0.5556], ["Zn", "1b", "1/3", "2/3", 0.7222], ["Zn", "1b", "1/3", "2/3", 0.8889], ["Zn", "1c", "2/3", "1/3", 0.1667], ["Zn", "1c", "2/3", "1/3", 0.3334], ["Zn", "1c", "2/3", "1/3", 0.5], ["Zn", "1c", "2/3", "1/3", 0.6667], ["Zn", "1c", "2/3", "1/3", 0.8333], ["Zn", "1c", "2/3", "1/3", 0.9445], ["S", "1a", 0, 0, 0.0416], ["S", "1a", 0, 0, 0.1529], ["S", "1a", 0, 0, 0.3195], ["S", "1a", 0, 0, 0.4861], ["S", "1a", 0, 0, 0.6528], ["S", "1a", 0, 0, 0.8194], ["S", "1b", "1/3", "2/3", 0.0973], ["S", "1b", "1/3", "2/3", 0.2639], ["S", "1b", "1/3", "2/3", 0.4306], ["S", "1b", "1/3", "2/3", 0.5972], ["S", "1b", "1/3", "2/3", 0.7638], ["S", "1b", "1/3", "2/3", 0.9306], ["S", "1c", "2/3", "1/3", 0.2084], ["S", "1c", "2/3", "1/3", 0.375], ["S", "1c", "2/3", "1/3", 0.5417], ["S", "1c", "2/3", "1/3", 0.7083], ["S", "1c", "2/3", "1/3", 0.8749], ["S", "1c", "2/3", "1/3", 0.9861]], "relaxed_in": "r²SCAN", "starting_structure": "a calculated one from the Materials Project"}, "values": {"filled_shells": {"Zn 3d": {"electrons_per_atom": 10.0, "centre_eV": -6.13, "lower_mark_eV": -6.5, "upper_mark_eV": -5.2}, "S 3p": {"electrons_per_atom": 5.2, "centre_eV": -2.62, "lower_mark_eV": -5.8, "upper_mark_eV": -0.8}}, "shares_within_0.3_eV_of_the_valence_band_top_percent": {"S 3p": 88, "Zn 3d": 10, "the rest": 2}, "shares_within_0.3_eV_of_the_conduction_band_bottom_percent": {"S 3p": 5, "the rest": 95}, "shares_of_the_highest_filled_state_percent": {"S 3p": 89, "Zn 3d": 10, "the rest": 1}, "shares_of_the_lowest_empty_state_percent": {"the rest": 100}}, "ground_state": {"method": "r²SCAN", "program": "our DFT code", "energy_above_hull_meV_per_atom": 0, "magnetic_order": "none"}, "notes_on_the_results": {"notes": ["The rest of the states lies in shells that aren't named, such as most elements' outer s, or in no orbital, as between the atoms. At the conduction-band bottom it is so large that the named shells are a poor description. Most metals' empty p shells aren't projected on, so their neighbours' counts and shares take in part of that weight."]}, "run_times": {"this_property": ["Our DFT code, r²SCAN single point with density of states (36 atoms, 192 k-points, 867-point k-mesh for the density of states): 4.3 min on 16 vCPUs (AMD EPYC)."]}}